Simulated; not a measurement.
{"formula": "Cu2Au6Al", "space_group": "C2/m", "property": "Bader charges", "method": {"name": "r²SCAN, with Bader's analysis of the density", "program": "our DFT code", "known_error": "In our tests on over 100 crystals, our DFT code's and VASP's mean charges of an element differed by 0.01 e in the median, and by about 0.3 e at most, in perchlorates, where our DFT code's match a calculation with all the electrons."}, "notes": ["Sites are numbered by element in the order of the structure's list, and are given only where an element's atoms differ by 0.05 e or more.", "A Bader charge is not an oxidation state: in a salt it's usually smaller, and in an alloy it also counts how the atoms share the space.", "Our own script averages the atoms' charges, and gives any maximum of the density on a bond between two like atoms of a non-metal or metalloid to those atoms.", "Electrons between the atoms, as in an electride, count as an atom's unless the density has a maximum there.", "The values leave out spin–orbit coupling."], "caution": "The crystal's structure or ground state is in some doubt; see the notes after the results.", "values": {"mean_charges_e": {"Cu": 0.36, "Au": -0.45, "Al": 1.95}, "charges_of_unlike_sites_e": {"Au1": -0.45, "Au2": -0.14, "Au3": -0.75}, "mean_basin_volumes_Å3": {"Cu": 11.4, "Au": 19.0, "Al": 6.5}}, "structure": {"cell": {"a": 8.63, "b": 4.1, "c": 8.35, "beta": 104.15}, "sites": [["Cu", "4i", 0.3236, 0, 0.7681], ["Au", "4i", 0.0027, 0, 0.3123], ["Au", "4i", 0.3347, 0, 0.4422], ["Au", "4i", 0.3432, 0, 0.0937], ["Al", "2a", 0, 0, 0]], "relaxed_in": "r²SCAN", "starting_structure": "a calculated one from the Alexandria database"}, "ground_state": {"method": "r²SCAN", "program": "our DFT code", "energy_above_hull_meV_per_atom": 23, "magnetic_order": "none"}, "notes_on_the_results": {"notes": ["The remaining notes are on the crystal's structure and ground state.", "The crystal lies 23 meV per atom above another structure of this formula, one built by analogy with a form of Pd₆Cu₂Al, in space group Fmmm."]}, "run_times": {"this_property": ["Our DFT code, r²SCAN single point with Bader charges (9 atoms, 576 k-points): 11 s on 16 vCPUs (AMD EPYC)."]}}